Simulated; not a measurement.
{"formula": "Ca3Au7Si4", "space_group": "Imm2", "property": "electric field gradients and quadrupole couplings", "method": {"name": "r²SCAN", "program": "dft", "known_error": "These runs use's own PAW data, which differ from the ground state's."}, "notes": ["The gradients are for atoms at rest. Vzz is the tensor's principal value of largest size. A coupling is the size of eQVzz/h, for the isotope's tabulated quadrupole moment Q (Stone, IAEA, INDC(NDS)-0833, 2021). A site's number counts its element's sites in the structure's order.", "Spin–orbit coupling is left out, which can move the gradients at and beside Au. In our tests it moved some heavy elements' by next to nothing, and Bi's in Bi₂Se₃ by over half."], "caution": "Some of these results are doubtful; see the notes after them.", "structure": {"cell": {"a": 4.311, "b": 13.001, "c": 9.5}, "sites": [["Ca", "2a", 0, 0, 0], ["Ca", "4d", 0, 0.3135, 0.0044], ["Au", "2a", 0, 0, 0.4975], ["Au", "2b", 0, 0.5, 0.2118], ["Au", "2b", 0, 0.5, 0.7992], ["Au", "4d", 0, 0.1379, 0.7481], ["Au", "4d", 0, 0.3399, 0.6085], ["Si", "4d", 0, 0.1313, 0.2735], ["Si", "4d", 0, 0.3125, 0.3531]], "relaxed_in": "r²SCAN", "starting_structure": "a guess, made by putting other elements into another crystal's structure, and relaxing or resizing it with learned potentials"}, "values": {"sites": {"Ca1": {"Vzz_1e21_V_per_m2": 1.71, "asymmetry": 0.01, "isotope": "43Ca", "quadrupole_coupling_size_MHz": 1.68, "highest_NQR_line_MHz": 0.361}, "Ca2": {"Vzz_1e21_V_per_m2": 1.1, "asymmetry": 0.59, "isotope": "43Ca", "quadrupole_coupling_size_MHz": 1.08, "highest_NQR_line_MHz": 0.223}, "Au1": {"Vzz_1e21_V_per_m2": 8.32, "asymmetry": 0.9, "Vzz_axis": "along b", "isotope": "197Au", "quadrupole_coupling_size_MHz": 110, "highest_NQR_line_MHz": 61.9}, "Au2": {"Vzz_1e21_V_per_m2": 18.3, "asymmetry": 0.52, "Vzz_axis": "along c", "isotope": "197Au", "quadrupole_coupling_size_MHz": 242, "highest_NQR_line_MHz": 126}, "Au3": {"Vzz_1e21_V_per_m2": 1.98, "asymmetry": 0.73, "Vzz_axis": "along c", "isotope": "197Au", "quadrupole_coupling_size_MHz": 26.1, "highest_NQR_line_MHz": 14.2}, "Au4": {"Vzz_1e21_V_per_m2": 31.3, "asymmetry": 0.59, "Vzz_axis": "at 81° to its shortest bond (to Si)", "isotope": "197Au", "quadrupole_coupling_size_MHz": 414, "highest_NQR_line_MHz": 219}, "Au5": {"Vzz_1e21_V_per_m2": 27.9, "asymmetry": 0.69, "Vzz_axis": "at 73° to its shortest bond (to Si)", "isotope": "197Au", "quadrupole_coupling_size_MHz": 369, "highest_NQR_line_MHz": 199}, "Si1": {"Vzz_1e21_V_per_m2": -2.8, "asymmetry": 0.3}, "Si2": {"Vzz_1e21_V_per_m2": 1.34, "asymmetry": 0.86}}}, "ground_state": {"method": "r²SCAN", "program": "dft", "energy_above_hull_meV_per_atom": 31, "magnetic_order": "none"}, "notes_on_the_results": {"notes": ["At Au3, a coarser mesh of k-points changes the gradient by 9%.", "By Löwdin's projections in the DFT code, Au2's d orbitals hold 9.68 electrons, and dxy + dx²−y² − (dxz + dyz)/2 − dz² is −0.02, with z along the axis of Vzz; Au4's d orbitals hold 9.62 electrons, and dxy + dx²−y² − (dxz + dyz)/2 − dz² is −0.07, with z along the axis of Vzz; Au5's d orbitals hold 9.62 electrons, and dxy + dx²−y² − (dxz + dyz)/2 − dz² is −0.06, with z along the axis of Vzz. These counts move charge from anions to cations, so they compare only between sites with like neighbours, and to about 0.03 electron. A positive imbalance makes Vzz more positive, but uneven p orbitals, which aren't counted, often outweigh it.", "The gradient at Au1, Au2, Au3, Au4 and Au5 is less sure than the known error says. Those of linear gold(I) were 11 to 38% too small, and those of square-planar gold(III) up to 1.9 mm/s off, most of all where the measured one is near zero.", "At Ca1, Ca2, Si1 and Si2, a coarser mesh of k-points may change the gradient by up to a quarter, or by 0.04 × 10²¹ V/m² where it is small.", "Where the asymmetry is near 1, Vzz's sign and axis say little."]}, "run_times": {"this_property": ["r²SCAN single point with electric field gradients (14 atoms, 675 k-points): 1.7 min on 4 vCPUs (Intel Xeon).", "r²SCAN single point with electric field gradients on a coarser k-mesh as a check (14 atoms, 324 k-points): 52 s on 4 vCPUs (Intel Xeon).", "r²SCAN single point (14 atoms, 324 k-points): 24 s on 16 vCPUs (AMD EPYC).", "Together these used 17 vCPU-minutes."]}}